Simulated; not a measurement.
{"formula": "MgRh2Te", "space_group": "P4/mmm", "property": "relaxed structure and formation energy", "method": {"name": "r²SCAN", "program": "our DFT code", "known_error": "On compounds other than oxides and halides in our tests, it missed measured formation enthalpies by 0.06 eV per atom and volumes by 1.6% on average. Its competing phases and elements may have used any of our builds. Put on one zero, their energies agreed within 0.13 meV per atom in nine of ten, but about one magnetic run in fifty ended in another state."}, "notes": ["A learned potential took the relaxation's first steps, and DFT finished it. No distortion of lower symmetry was looked for, except any that an order of spins or orbitals brings, so the crystal may be unstable against one.", "The values with spin–orbit coupling rest on a further run, with no atom moved. All the others leave it out. In our tests on six compounds, our DFT code and VASP differed by 0.01 eV per atom on average in the coupling's effect on the formation energy.", "The hull is built from a list of measured and predicted phases of these elements, in the same method. Most of those were relaxed by a learned potential and then loosely by DFT, which in a few left the potential's cell as it was.", "In our tests the cohesive energies of 22 transition metals missed by 0.4 eV per atom on average, and a compound carries its elements' errors in proportion.", "The states at the Fermi level are averaged over about 0.1 eV.", "The formation energy is relative to hcp Mg, fcc Rh and trigonal Te.", "Our list of phases has no other structure of this formula, so none was compared."], "values": {"formation_energy_eV_per_atom": -0.363, "energy_above_hull_meV_per_atom": 168, "cohesive_energy_eV_per_atom": 4.08, "band_gap_eV": 0.0, "states_at_fermi_level_per_eV_per_atom": 0.66, "unenhanced_sommerfeld_coefficient_mJ_per_K2_per_mol_of_atoms": 1.55, "density_g_per_cm3": 9.2, "volume_Å3_per_atom": 16.14, "magnetic_order": "none", "formation_energy_with_spin_orbit_eV_per_atom": -0.35, "band_gap_with_spin_orbit_eV": 0.0, "states_at_fermi_level_with_spin_orbit_per_eV_per_atom": 0.66, "dimensions_of_bonding": 3, "is_polar": false, "nearest_neighbours_Å": {"Mg–Rh": 2.78, "Rh–Te": 2.78}, "neighbours": {"Mg": "8 Rh at 2.78 Å and 4 Te at 2.99 Å", "Rh": "4 Mg at 2.78 Å, 4 Te at 2.78 Å and 4 Rh at 2.99 Å", "Te": "8 Rh at 2.78 Å and 4 Mg at 2.99 Å [TeRh₈Mg₄ cuboctahedron]"}, "shortest_distances_of_other_pairs_Å": {"Mg–Mg": 3.61}, "lowest_mixture_of_other_formulas": [{"formula": "MgTe", "space_group": "P6_3mc", "share_of_atoms": 0.5, "formation_energy_eV_per_atom": -1.061, "structure_is_from": "the Materials Project"}, {"formula": "Rh", "share_of_atoms": 0.5}], "energy_above_that_mixture_meV_per_atom": 168}, "structure": {"cell": {"a": 4.228, "c": 3.612}, "sites": [["Mg", "1a", 0, 0, 0], ["Rh", "2e", 0, 0.5, 0.5], ["Te", "1c", 0.5, 0.5, 0]], "relaxed_in": "r²SCAN", "before_relaxation": {"source": "a calculated one from the Alexandria database", "space_group": "P4/mmm", "cell": {"a": 4.319, "c": 3.557}, "sites": [["Mg", "1a", 0, 0, 0], ["Rh", "2e", 0, 0.5, 0.5], ["Te", "1c", 0.5, 0.5, 0]]}}, "notes_on_the_results": {"notes": ["Through its 4 Te, Mg shares edges with 4 Mg and 8 Rh, and corners with 4 Mg (Mg–Te–Mg 180°) and 16 Rh. Through its 4 Te, Rh shares edges with 4 Mg and 8 Rh, and corners with 8 Mg and 12 Rh (Rh–Te–Rh 115 to 180°).", "No lower state came from starting with parallel or opposed spins. The first, coarse run had moments, which died in the relaxation."]}, "run_times": {"relaxation_and_ground_state": ["The learned potential PET-MAD, first guess at the structure, which DFT may not use (4 atoms): 15 s on 4 vCPUs (Intel Xeon).", "Our DFT code, r²SCAN single point, 13 runs: from 6 s (4 atoms, 576 k-points, light settings) to 21 s (8 atoms, 250 k-points, spin-polarised, light settings) on 4 vCPUs (Intel Xeon), summing to 2.5 min.", "Our DFT code, r²SCAN relaxation, 2 runs (4 atoms, 588 k-points, spin-polarised, 6 steps): 12 to 33 s each on 4 vCPUs.", "Our DFT code, r²SCAN relaxation (4 atoms, 3,146 k-points, 4 steps): 8 s on 16 vCPUs (Intel Xeon).", "Our DFT code, r²SCAN single point with band energies (4 atoms, 686 k-points, bands at 312 k-points): 7 s on 4 vCPUs (AMD EPYC).", "Our DFT code, r²SCAN single point with density of states (4 atoms, 2,304 k-points): 24 s on 4 vCPUs (Intel Xeon).", "Our DFT code, r²SCAN+SOC single point with density of states (4 atoms, 2,304 k-points): 33 s on 16 vCPUs (Intel Xeon).", "Together these used 27 vCPU-minutes."]}}